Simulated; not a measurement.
{"formula": "In2S3", "space_group": "Imm2", "property": "Seebeck coefficient against doping and temperature", "of": {"carriers": "holes"}, "method": {"name": "Boltzmann equation at a constant relaxation time, on HSE06's bands with spin–orbit coupling, as our own script fitted them to its levels and r²SCAN's", "program": "The DFT code and BoltzTraP2 26.3.1", "known_error": "In our only tests with gaps over 1 eV in r²SCAN, on three oxides and TiCoSb, whose gaps reach 2.2 eV, it fell short of all 14 measured coefficients, typically by a third."}, "notes": ["BoltzTraP2 interpolated the bands from 169 k-points that symmetry leaves distinct, and misses further points near the edges by about 1 meV.", "Each mass is that of one parabolic band with as many holes and the same conductivity or Seebeck coefficient.", "While one sign of carrier conducts, the coefficient depends on how the relaxation time changes with energy, and not on its length. The second set of values has scattering in proportion to the density of states, which in doped crystals missed measurements by more, nearly always falling short, and sometimes had the wrong sign.", "The highest power factor is sought among the dopings of 10¹⁷ to 10²¹ per cm³ that give the coefficient the carriers' own sign, and leave the Fermi level within 0.5 eV of the gap.", "Doping only moves the Fermi level in the static crystal's bands, which is crude at 10²¹ per cm³. Phonon drag and polarons are left out, and whether the crystal can be so doped or so heated isn't calculated.", "The remaining notes are on the crystal's structure and ground state.", "The gap in r²SCAN+rVV10 is typically 20 to 30% too narrow, by our tests."], "caution": "Some of these results are doubtful; see the notes after them.", "values": {"net_doping_per_cm3": [1e+18, 1e+19, 1e+20, 1e+21], "seebeck_coefficient_microvolt_per_K": {"300 K": [599, 401, 209, 50], "600 K": [672, 474, 276, 94], "900 K": [711, 513, 315, 125]}, "seebeck_coefficient_with_scattering_by_density_of_states_microvolt_per_K": {"300 K": [550, 354, 171, 26], "600 K": [634, 436, 241, 63], "900 K": [677, 479, 282, 97]}, "seebeck_coefficient_by_axis_microvolt_per_K": {"a": {"300 K": [601, 403, 211, 52], "600 K": [676, 477, 280, 99], "900 K": [716, 518, 320, 130]}, "b": {"300 K": [562, 365, 173, 26], "600 K": [632, 434, 237, 56], "900 K": [674, 477, 280, 99]}, "c": {"300 K": [595, 398, 205, 37], "600 K": [657, 459, 261, 64], "900 K": [686, 488, 289, 88]}}, "conductivity_over_relaxation_time_1e18_per_ohm_m_s": {"300 K": [0.024, 0.24, 2.4, 21], "600 K": [0.022, 0.22, 2.2, 19], "900 K": [0.02, 0.2, 1.9, 17]}, "conductivity_over_relaxation_time_by_axis_1e18_per_ohm_m_s": {"a": {"300 K": [0.058, 0.58, 5.8, 52], "600 K": [0.055, 0.55, 5.4, 48], "900 K": [0.05, 0.5, 4.9, 44]}, "b": {"300 K": [0.0026, 0.025, 0.23, 1.2], "600 K": [0.0017, 0.017, 0.16, 0.98], "900 K": [0.0013, 0.013, 0.12, 0.84]}, "c": {"300 K": [0.011, 0.11, 1.1, 8.7], "600 K": [0.0099, 0.099, 0.97, 7.2], "900 K": [0.008, 0.08, 0.78, 5.8]}}, "fermi_level_below_the_valence_band_top_eV": {"300 K": [-0.11, -0.05, 0.01, 0.16], "600 K": [-0.28, -0.16, -0.04, 0.14], "900 K": [-0.47, -0.29, -0.11, 0.12]}, "conductivity_mass_in_electron_masses": {"300 K": [1.2, 1.2, 1.2, 1.4], "600 K": [1.3, 1.3, 1.3, 1.5], "900 K": [1.4, 1.4, 1.4, 1.7]}, "seebeck_mass_in_electron_masses": {"300 K": [2.3, 2.3, 2.2, 1.7], "600 K": [2.0, 2.0, 2.0, 1.7], "900 K": [1.8, 1.8, 1.8, 1.6]}, "highest_power_factor_over_relaxation_time_1e10_W_per_m_K2_s": {"300 K": 11, "600 K": 22, "900 K": 30}, "doping_at_that_power_factor_per_cm3": {"300 K": 2e+20, "600 K": 4e+20, "900 K": 5e+20}, "seebeck_coefficient_at_that_power_factor_microvolt_per_K": {"300 K": 155, "600 K": 171, "900 K": 177}, "gap_of_these_bands_eV": 1.84}, "structure": {"cell": {"a": 3.944, "b": 11.964, "c": 5.482}, "sites": [["In", "4d", 0, 0.1565, 0], ["S", "2a", 0, 0, 0.2718], ["S", "4d", 0, 0.3409, 0.2165]], "relaxed_in": "r²SCAN+rVV10", "starting_structure": "a calculated one from the Alexandria database"}, "ground_state": {"method": "r²SCAN+rVV10", "program": "dft", "energy_above_hull_meV_per_atom": 69, "magnetic_order": "none"}, "notes_on_the_results": {"notes": ["The bands are r²SCAN's, corrected by a fit to HSE06's own levels at 63 k-points. Near the edges the fit misses a point that is left out of it by about 3 meV, on average.", "The bands have a gap of 1.84 eV, against a gap of 1.23 eV in r²SCAN with spin–orbit coupling.", "Within 0.3 eV of their top, the valence bands have maxima at the zone-boundary point k = (0, 1, 0) (one valley). Here k is in the reciprocal axes of the conventional cell. Valleys with a barrier of under 15 meV between them count as one.", "The values without an axis are for grains of all orientations side by side. It can conduct under 5% as well along b as it does at best, so the coefficient there is of little use.", "The remaining notes are on the crystal's structure and ground state.", "The crystal lies 69 meV per atom above another structure of this formula, a measured one (COD 4000813) in space group I4_1/amd."]}, "run_times": {"this_property": ["r²SCAN single point, 2 runs (5 atoms): 6 s (72 k-points) and 9 s (320 k-points) on 4 vCPUs (AMD EPYC).", "r²SCAN single point with band energies, 2 runs (5 atoms, 72 k-points): 5 s (bands at 8 k-points) and 10 s (bands at 96 k-points) on 4 vCPUs (AMD EPYC).", "r²SCAN+SOC single point with band energies, 2 runs (5 atoms, 72 k-points): 8 s (bands at 65 k-points) and 22 s (bands at 95 k-points) on 16 vCPUs (Intel Xeon).", "r²SCAN+SOC single point with band energies, 3 runs (5 atoms, 72 k-points): from 16 s (bands at 15 k-points) to 27 s (bands at 31 k-points) on 4 vCPUs (Intel Xeon), summing to 65 s.", "Gaussian-process model of a hybrid's correction to the bands, 3 runs: 1 s each on 4 vCPUs (AMD EPYC), summing to 3 s.", "HSE06+SOC single point with band energies, 2 runs (5 atoms, 48 k-points, light settings): 56 s (bands at 20 k-points) and 2.0 min (bands at 28 k-points) on 16 vCPUs (Intel Xeon).", "BoltzTraP2, band interpolation and Boltzmann transport (5 atoms, 8 bands, 169 irreducible k-points): 5 s on 4 vCPUs (AMD EPYC).", "BoltzTraP2, band interpolation and search for valleys (5 atoms, 8 bands, 169 irreducible k-points): 3 s on 4 vCPUs (AMD EPYC).", "Together these used 62 vCPU-minutes."]}}